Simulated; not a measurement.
{"formula": "K5CoO2Se", "space_group": "P4/mmm", "property": "relaxed structure and formation energy", "method": {"name": "r²SCAN+rVV10", "program": "dft"}, "notes": ["A learned potential took the relaxation's first steps, and DFT finished it. No distortion of lower symmetry was looked for, except any that an order of spins or orbitals brings, so the crystal may be unstable against one.", "The hull is built from a list of measured and predicted phases of these elements, in the same method. Most of those were relaxed by a learned potential and then loosely by DFT, which in a few left the potential's cell as it was.", "In our tests the cohesive energies of 22 transition metals missed by 0.4 eV per atom on average, and a compound carries its elements' errors in proportion.", "A label such as K1 counts that element's sites, in the structure's order.", "Our list of phases has no other structure of this formula, so none was compared.", "Its gap is called direct or indirect in the zone of the magnetic cell, which is twice as large as the crystal's primitive cell and folds its bands.", "Without a U, the gap in r²SCAN+rVV10 of a compound with moments on an open d shell can be several times too narrow.", "r²SCAN+rVV10 can choose the wrong magnetic order, or give one to a crystal that really has none."], "values": {"formation_energy_eV_per_atom": -1.272, "energy_above_hull_meV_per_atom": 0, "cohesive_energy_eV_per_atom": 3.27, "band_gap_eV": 0.78, "gap_is_direct": true, "least_direct_gap_eV": 0.78, "density_g_per_cm3": 2.53, "volume_Å3_per_atom": 26.69, "magnetic_order": "antiferromagnetic", "kind_of_order_is_decided_in_this_method": true, "net_moment_μB_per_formula_unit": 0.0, "dimensions_of_bonding": 3, "is_polar": false, "nearest_neighbours_Å": {"Co–O": 1.73, "K–O": 2.61, "K–Se": 3.48}, "neighbours": {"K1": "2 O at 2.61 Å (180° apart), 8 K at 3.48 Å and 4 Se at 3.72 Å [KO₂Se₄ octahedron, uneven bonds]", "K2": "2 O at 2.65 Å (166° apart), 2 Co at 3.34 Å, 2 K at 3.48 Å and 2 Se at 3.48 Å", "Co": "2 O at 1.73 Å (180° apart)", "O": "1 Co at 1.73 Å and 5 K (1 at 2.61 and 4 at 2.65 Å) [OCoK₅ octahedron, angles 83 to 97°]", "Se": "12 K (8 at 3.48 and 4 at 3.72 Å) [SeK₁₂ cuboctahedron]"}, "lowest_mixture_of_other_formulas": [{"formula": "K3CoO2", "space_group": "Pnma", "share_of_atoms": 0.667, "formation_energy_eV_per_atom": -1.235, "structure_is_from": "the Materials Project"}, {"formula": "K2Se", "space_group": "Fm-3m", "share_of_atoms": 0.333, "formation_energy_eV_per_atom": -1.292, "structure_is_from": "the Materials Project"}], "energy_above_that_mixture_meV_per_atom": -18}, "structure": {"cell": {"a": 5.258, "c": 8.688}, "sites": [["K", "1a", 0, 0, 0], ["K", "4i", 0, 0.5, 0.2625], ["Co", "1b", 0, 0, 0.5], ["O", "2g", 0, 0, 0.3003], ["Se", "1c", 0.5, 0.5, 0]], "relaxed_in": "r²SCAN+rVV10", "before_relaxation": {"source": "a calculated one, made by putting other elements into a structure from the Materials Project or the Crystallography Open Database and relaxing it with the learned potential PET-OMat", "space_group": "P4/mmm", "cell": {"a": 5.382, "c": 8.83}, "sites": [["K", "1a", 0, 0, 0], ["K", "4i", 0, 0.5, 0.2612], ["Co", "1b", 0, 0, 0.5], ["O", "2g", 0, 0, 0.2998], ["Se", "1c", 0.5, 0.5, 0]]}}, "notes_on_the_results": {"notes": ["The formation energy is relative to bcc K, ferromagnetic fcc Co (lower in r²SCAN+rVV10 than its usual form), O₂ molecules and trigonal Se.", "The relaxed crystal is itself among the listed phases, one from Alexandria."], "on_the_method": {"known_error": "On compounds with a large volume per atom in our tests, it missed measured formation enthalpies by 0.06 eV per atom and volumes by 1.7% on average. Its competing phases and elements may have used any of our builds. Put on one zero, their energies agreed within 0.13 meV per atom in nine of ten, but about one magnetic run in fifty ended in another state."}}, "run_times": {"relaxation_and_ground_state": ["r²SCAN+rVV10 single point, 10 runs: from 7 s (9 atoms, 75 k-points, light settings) to 57 s (18 atoms, 75 k-points, spin-polarised) on 4 vCPUs, summing to 2.9 min.", "r²SCAN+rVV10 single point, 2 runs (18 atoms, 32 k-points, spin-polarised, light settings): 8 to 9 s each on 16 vCPUs (AMD EPYC).", "r²SCAN+rVV10 relaxation (9 atoms, 72 k-points, spin-polarised, 5 steps): 47 s on 4 vCPUs (AMD EPYC 7R32).", "r²SCAN+rVV10 single point with band energies, 3 runs (18 atoms, 75 k-points, spin-polarised): from 48 s (bands at 17 k-points) to 52 s (bands at 15 k-points) on 4 vCPUs, summing to 2.5 min.", "Together these used 29 vCPU-minutes."]}}